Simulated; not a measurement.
{"formula": "Er2Ni2In", "space_group": "Cmmm", "property": "electric field gradients and quadrupole couplings", "method": {"name": "r²SCAN", "program": "our DFT code", "known_error": "In our tests on 74 crystals, 83 quadrupole couplings of various elements lay typically 10% from the measured ones, and within 25% four times in five, though small ones can be far off."}, "notes": ["The gradients are for atoms at rest. Vzz is the tensor's principal value of largest size. A coupling is the size of eQVzz/h, for the isotope's tabulated quadrupole moment Q (Stone, IAEA, INDC(NDS)-0833, 2021).", "Spin–orbit coupling is left out, which can move the gradients at and beside In. In our tests it moved some heavy elements' by next to nothing, and Bi's in Bi₂Se₃ by over half.", "The gradient at Ni is less sure than the known error says. In our repeats of gradients over 0.3 × 10²¹ V/m² that passed our other checks, our DFT code's and VASP's sizes differed by over a quarter at 17 of 48 sites of Ni and 12 of 44 of Ir, against 4% of all others.", "In our tests on five metals of lanthanides with 4f in the core, each relaxed in both codes, our DFT code's and VASP's gradients at atoms other than the lanthanide and Pt differed by up to a quarter, and small ones and their asymmetries by more.", "Any hyperfine field from the 4f moments of Er is left out.", "The remaining notes are on the crystal's structure and ground state.", "Er is calculated as trivalent, with its 4f electrons held in the core, so their moment and levels are left out. Its PAW file is pslibrary's, regenerated with an added f projector that was set by agreement with VASP."], "caution": "Some of these results are doubtful; see the notes after them.", "values": {"sites": {"Er": {"Vzz_1e21_V_per_m2": null}, "Ni": {"Vzz_1e21_V_per_m2": 5.62, "asymmetry": 0.58, "isotope": "61Ni", "quadrupole_coupling_size_MHz": 22.0, "highest_NQR_line_MHz": 11.6}, "In": {"Vzz_1e21_V_per_m2": -13.4, "asymmetry": 0.23, "Vzz_axis": "along b (towards a neighbouring Ni)", "isotope": "115In", "quadrupole_coupling_size_MHz": 251, "highest_NQR_line_MHz": 41.6}}}, "structure": {"cell": {"a": 3.859, "b": 14.092, "c": 3.597}, "sites": [["Er", "4i", 0, 0.139, 0], ["Ni", "4j", 0, 0.3008, 0.5], ["In", "2c", 0.5, 0, 0.5]], "relaxed_in": "r²SCAN", "starting_structure": "a calculated one from the Materials Project"}, "ground_state": {"method": "r²SCAN", "program": "our DFT code", "energy_above_hull_meV_per_atom": 0, "magnetic_order_without_4f_moments": "none"}, "notes_on_the_results": {"notes": ["In 10²¹ V/m², Vzz comes out as −3.67 (asymmetry 0.17) at Er. That isn't given as a value, since the 4f electrons are frozen as a round shell, which leaves out their own gradient.", "By Löwdin's projections, In's p orbital along the axis of Vzz holds 0.92 electrons, and the two across it 0.77 each on average. These counts move charge from anions to cations, so they compare only between sites with like neighbours, and to about 0.03 electron. In our tests an imbalance of under 0.2 electron followed the gradient poorly.", "At Ni, a coarser mesh of k-points may change the gradient by up to a quarter, or by 0.04 × 10²¹ V/m² where it is small."]}, "run_times": {"this_property": ["Our DFT code, r²SCAN single point with electric field gradients (5 atoms, 4,116 k-points): 17 s on 16 vCPUs (AMD EPYC).", "Our DFT code, r²SCAN single point with electric field gradients (5 atoms, 1,872 k-points): 40 s on 4 vCPUs (AMD EPYC).", "Our DFT code, r²SCAN single point (5 atoms, 896 k-points): 23 s on 4 vCPUs (AMD EPYC).", "Together these used 8.7 vCPU-minutes."]}}